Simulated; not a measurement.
{"formula": "La2NiZn", "space_group": "P2_1/m", "property": "orbital make-up of the electronic states", "method": {"name": "r²SCAN, with Löwdin's projections of the states", "program": "our DFT code", "known_error": "In our tests on 61 crystals, our DFT code and VASP agreed within 0.05 eV on a centre and 1 point on a share nine times in ten, but another choice of orbitals often changes a share by 10 to 60% of itself, and typically moves a centre by 0.1 eV, or by 0.3 for an early metal's d and 0.7 for a metal's p."}, "notes": ["Our DFT code projects the states on free atoms' orbitals, made orthogonal by Löwdin's method, and our own script averages over energy, so counts and shares are approximate.", "A shell's centre is the mean energy of the middle 80% of its filled states, over all its element's atoms, and its marks are the means around their 10% and 90% points. Its count includes its share of the bonds, so a formally empty shell has one too.", "In our tests against measurement (in arXiv:1505.05245 and arXiv:2007.11150), r²SCAN put the d states of Zn and Cd 1.6 to 3.2 eV too high.", "Energies are from the Fermi level, and states are counted down to −12 eV, or −17 for La 5d and Zn 3d. A shell may have gaps between its marks, so its centre is a mean and needn't be a level. Weight in a distant band can pull a mark far out, and the centre too.", "Densities of states are of both spins, and are converged to about 5%, except beside narrow peaks and in dips. Those at the Fermi level are averaged over about 0.1 eV, so beside a steep edge they take in its tail.", "The rest of the states lies in shells that aren't named, such as most elements' outer s, or in no orbital, as between the atoms. Most metals' empty p shells aren't projected on, so their neighbours' counts and shares take in part of that weight.", "The d shell of La is wide enough to take in part of the neighbours' states, so its weight in the filled states and at the Fermi level can be too high.", "The f shell of La is empty in the free atom, so its count is mixed in from other states, and its weight in the filled states and at the Fermi level depends much on the projection."], "structure": {"cell": {"a": 6.112, "b": 4.622, "c": 7.676, "beta": 110.38}, "sites": [["La", "2e", 0.2162, 0.25, 0.44], ["La", "2e", 0.2472, 0.25, 0.9287], ["Ni", "2e", 0.5579, 0.25, 0.2736], ["Zn", "2e", 0.6594, 0.25, 0.78]], "relaxed_in": "r²SCAN", "starting_structure": "a calculated one from the Alexandria database"}, "values": {"filled_shells": {"La 5d": {"electrons_per_atom": 2.5, "centre_eV": -1.6, "lower_mark_eV": -4.0, "upper_mark_eV": -0.2}, "La 4f": {"electrons_per_atom": 0.2, "centre_eV": -1.33, "lower_mark_eV": -3.3, "upper_mark_eV": -0.2}, "Ni 3d": {"electrons_per_atom": 8.8, "centre_eV": -1.92, "lower_mark_eV": -2.3, "upper_mark_eV": -1.3}, "Zn 3d": {"electrons_per_atom": 9.9, "centre_eV": -7.33, "lower_mark_eV": -7.4, "upper_mark_eV": -7.3}}, "states_at_the_fermi_level_per_eV_per_atom": 0.69, "mean_states_per_eV_per_atom_in_ranges_from_the_fermi_level": {"−1.5 to 0 eV": 0.77, "−0.3 to 0 eV": 0.8, "0 to 0.3 eV": 0.64, "0 to 1.5 eV": 1.12}, "shares_at_the_fermi_level_percent": {"La 5d": 65, "Ni 3d": 9, "La 4f": 6, "the rest": 20}, "states_at_the_fermi_level_per_eV_per_atom_of_its_element": {"La 5d": 0.9, "La 4f": 0.083, "Ni 3d": 0.24, "Zn 3d": 0.01}}, "ground_state": {"method": "r²SCAN", "program": "our DFT code", "energy_above_hull_meV_per_atom": 19, "magnetic_order": "none"}, "notes_on_the_results": {"notes": ["Within 1.5 eV of the Fermi level the density of states, per eV and atom and averaged over about 0.1 eV, is highest (1.55) at the lower end of that range. Within 1.5 eV of the Fermi level it is lowest (0.38) at −1.25 eV."]}, "run_times": {"this_property": ["Our DFT code, r²SCAN single point with density of states (8 atoms, 240 k-points, 1,512-point k-mesh for the density of states): 34 s on 16 vCPUs (AMD EPYC)."]}}